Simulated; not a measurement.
{"formula": "InAs", "space_group": "F-43m", "property": "a dopant's or impurity's charge states, levels and formation energy", "of": {"defect": "Ca on In's site"}, "series": ["Guests on In's site in InAs (F-43m)", "Ca on In's site in different crystals"], "results": {"r²SCAN+rVV10": {"method": {"name": "r²SCAN+rVV10 supercell at one k-point, searched from several starting structures in PBEsol, corrected for its size, and set against HSE06's band edges, with the energies of the states that are stable or nearly so from a larger supercell of 128 atoms at four k-points", "program": "VASP 6.6.1 for the supercells and the alignment of the band edges, and our DFT code for the host's permittivities, gap in HSE06 and competing phases, with our own scripts for the search, the relaxations and the size correction", "known_error": "As it's run here, 23 levels of single acceptors were 0.20 eV from measured ones on average, or 48% of their mean depth, and mostly too deep. It gave no value for 1 more, which may be the harder ones. For impurities of all sorts it missed our pass mark in Ge, since it lacked over a fifth of the levels and it often mistook the change from one guest to another: 29 levels were 24% of the gap off on average, and mostly too high. The tests of the method as it's run here weren't blind: the calculation, and our rules for which values count, were refined after results on those cases had been seen, though nothing was fitted to them. With earlier builds and no larger supercell, a blind test missed our pass mark on 15 acceptors, whose depths were 0.20 eV from measured ones on average (75% of the mean depth), and mostly too large. Formation energies were checked only for 8 interstitial 3d metals in Si, and were 0.43 eV (16%) from measured ones on average, and mostly too low.", "formation_energies": "They are VASP's, all lowered by 0.03 eV, which is our DFT code's difference from it on single points at a charge of −1, each with its own elements. That is because VASP's PAW files here are lighter."}, "values": {"host_band_gap_in_HSE06_eV": 0.43, "stable_charges": [0, -1], "transition_levels": [{"charges": "0/-1", "above_valence_band_eV": 0.05, "below_conduction_band_eV": 0.38, "kind": "probably a shallow acceptor"}], "formation_energy_with_fermi_level_at_valence_band_top_eV": {"0": 1.93, "-1": 1.98}, "formation_energy_with_fermi_level_in_mid_gap_eV": 1.77, "growth_for_these_energies": {"favours_the_defect": "most", "chemical_potentials_from_elements_at_0_K_eV": {"Ca": -2.58, "In": -0.67}, "in_equilibrium_with": ["solid CaAs₃ from the Materials Project", "solid Ca₃In₂As₄ from the Materials Project"]}, "unpaired_electrons": {"0": 1, "-1": 0}}, "bader_charges": {"method": "Bader's partition of r²SCAN+rVV10's density in our DFT code, on VASP's structures and spins, in units of e. They are usually much smaller than formal charges.", "by_the_cell's_charge": {"0": {"guest": 1.42, "atom_that_it_replaces": 0.84, "nearest_neighbours": [{"element": "As", "count": 4, "mean_charge": -0.99, "in_the_perfect_crystal": -0.84}]}, "−1": {"guest": 1.41, "atom_that_it_replaces": 0.84, "nearest_neighbours": [{"element": "As", "count": 4, "mean_charge": -1.06, "in_the_perfect_crystal": -0.84}]}}}, "second_code": {"method": "Our DFT code repeated the stable states in r²SCAN+rVV10 as single points on VASP's structures and spins, with its own PAW files and its own energies of the elements. It then searched each for a lower electronic state, with the spin free and the atoms held. The structures, the band edges, any change in a larger supercell and any hydrogen-like estimate are taken from the first calculation, so those aren't checked.", "levels_above_valence_band": {"(0/−1)": {"VASP_eV": 0.05, "dft_eV": 0.04, "difference_as_percent_of_the_gap": -2.1}}, "formation_energy_from_the_elements_in_mid_gap": {"VASP_eV": -0.11, "dft_eV": -0.14, "difference_as_percent": -27.3}, "search_by_charge": {"0": "It found no state more than 0.05 eV lower.", "−1": "It found no state more than 0.05 eV lower."}}}, "HSE06": {"method": {"name": "HSE06 supercell at one k-point, with the atoms relaxed from where r²SCAN+rVV10 left them after a search in PBEsol, and corrected for its size, with r²SCAN+rVV10's changes of energy in a larger supercell of 128 atoms at four k-points", "program": "Our DFT code, after the semilocal runs in VASP 6.6.1, with our own scripts for the search, the relaxations and the size correction", "known_error": "As it's run here, 22 levels of single acceptors were 0.12 eV from measured ones on average, or 29% of their mean depth. It gave no value for 2 more, which may be the harder ones. For impurities of all sorts it missed our pass mark in Ge, since it lacked over a fifth of the levels and it often mistook the change from one guest to another: 30 levels were 24% of the gap off on average, and mostly too high. The tests of the method as it's run here weren't blind: the calculation, and our rules for which values count, were refined after results on those cases had been seen, though nothing was fitted to them."}, "values": {"host_band_gap_eV": 0.43, "stable_charges": [0, -1], "transition_levels": [{"charges": "0/-1", "above_valence_band_eV": 0.12, "below_conduction_band_eV": 0.3, "doubt": "Its hole may be widely spread, which in so small a cell makes it too deep"}]}}, "DD-RSH-CAM": {"method": {"name": "DD-RSH-CAM supercell at one k-point, with the atoms relaxed from where r²SCAN+rVV10 left them after a search in PBEsol, and corrected for its size, with r²SCAN+rVV10's changes of energy in a larger supercell of 128 atoms at four k-points", "program": "Our DFT code, after the semilocal runs in VASP 6.6.1, with our own scripts for the search, the relaxations and the size correction", "known_error": "As it's run here, 20 levels of single acceptors were 0.53 eV from measured ones on average, or 122% of their mean depth, and mostly too deep. We count that as a miss. It gave no value for 4 more, which may be the harder ones. For impurities of all sorts it missed our pass mark in Ge, since it lacked over a fifth of the levels and it often mistook the change from one guest to another: 30 levels were 23% of the gap off on average, and mostly too high. The tests of the method as it's run here weren't blind: the calculation, and our rules for which values count, were refined after results on those cases had been seen, though nothing was fitted to them."}, "values": {"host_band_gap_eV": 0.53, "stable_charges": [0, -1], "transition_levels": [{"charges": "0/-1", "above_valence_band_eV": 0.21, "below_conduction_band_eV": 0.32, "doubt": "Its hole may be widely spread, which in so small a cell makes it too deep"}]}}}, "formation_energy_from_the_elements_in_mid_gap": {"about": "The guest comes from its element at 0 K, and any atom that it replaces returns to its own, so no compound limits their chemical potentials. The Fermi level is in the middle of HSE06's gap, and each method has its own lowest charge there. The elements have r²SCAN's structures and magnetic orders in each method, but for weak moments and moves worth under 0.05 eV, and any change that r²SCAN found in a larger supercell is added in each. Unless it's noted otherwise, the r²SCAN and rev-vdW-DF2 values are VASP's, shifted by our DFT code's difference from it on single points in r²SCAN. The HSE06 value comes from the same code and supercells as its levels, with no dispersion forces. The rev-vdW-DF2 value comes from single points in VASP on r²SCAN's structures and spins, at each charge within 0.5 eV of the lowest in r²SCAN. HSE06's and rev-vdW-DF2's formation energies haven't been checked against measurements.", "r²SCAN+rVV10": {"program": "VASP, shifted towards our DFT code", "charge": -1, "energy_eV": -0.14}, "HSE06": {"program": "our DFT code", "charge": -1, "energy_eV": 0.06, "by_charge_with_fermi_level_at_valence_band_top_eV": {"0": 0.15, "−1": 0.27}}, "rev-vdW-DF2": {"program": "VASP, shifted towards our DFT code", "charge": -1, "energy_eV": -0.15}, "agreement": {"on_the_sign": "too near zero to tell", "spread_eV": 0.21, "spread_as_percent_of_the_mean_size": 180}}, "explaining_quantities": {"about": "These are for the first supercell, and the charges that came out stable, except those whose energy is only an estimate. Each functional relaxes from the last one's structure, and stops once it's predicted to gain under 8 meV more (16 in r²SCAN, after its first step), so distances may be a few hundredths of an Å off its own minimum, or still the last one's. One k-point can split bonds that should be equal, by as much as 6% for a soft centre in a narrow gap, and so a splitting of that size doesn't show a real distortion. A guest's move off its site may be false too. Orbitals are Kohn–Sham ones at the supercell's one k-point, which misses the band edges, and count from that functional's own valence-band top with no correction for the cell's charge, so they aren't transition levels. The nearest atoms needn't all be bonded.", "host_band_edges_on_r²SCAN+rVV10's_structure_with_the_mean_potentials_aligned": {"r²SCAN+rVV10": {"valence_band_top_eV": 0.0, "conduction_band_bottom_eV": 0.13}, "HSE06": {"valence_band_top_eV": -0.16, "conduction_band_bottom_eV": 0.26}}, "host_static_permittivity_in_HSE06_principal_values": [14.7, 14.7, 14.7], "r²SCAN+rVV10": {"moments_and_shares": "within VASP's atomic spheres", "nearest_atoms_of_the_replaced_atom_Å": {"As": [2.63, 2.63, 2.64, 2.64]}, "by_charge": {"0": {"nearest_atoms_Å": {"As": [2.78, 2.78, 2.84, 2.85]}, "guest_off_its_site_Å": 0.65, "largest_move_of_a_host_atom_Å": 0.45, "the_cell's_moment_μB": 1, "moment_on_the_guest_μB": 0.03, "highest_filled_orbital": {"eV": -0.04, "percent_on_the_guest": 3}, "lowest_empty_orbital": {"eV": 0.18, "percent_on_the_guest": 5}}, "-1": {"nearest_atoms_Å": {"As": [2.74, 2.74, 2.77, 2.79]}, "largest_move_of_a_host_atom_Å": 0.23, "the_cell's_moment_μB": 0, "highest_filled_orbital": {"eV": -0.01, "percent_on_the_guest": 4}, "lowest_empty_orbital": {"eV": 1.58, "percent_on_the_guest": 0}}}}, "HSE06": {"moments_and_shares": "Hirshfeld's and Voronoi's, in our DFT code", "nearest_atoms_of_the_replaced_atom_Å": {"As": [2.63, 2.63, 2.64, 2.64]}, "by_charge": {"0": {"nearest_atoms_Å": {"As": [2.78, 2.78, 2.82, 2.84]}, "guest_off_its_site_Å": 0.6, "largest_move_of_a_host_atom_Å": 0.44, "the_cell's_moment_μB": 1, "moment_on_the_guest_μB": 0.07, "highest_filled_orbital": {"eV": -0.13, "percent_on_the_guest": 2}, "lowest_empty_orbital": {"eV": 0.35, "percent_on_the_guest": 7}}, "-1": {"no_atom_moved_in_this_functional": true, "nearest_atoms_Å": {"As": [2.74, 2.74, 2.77, 2.79]}, "largest_move_of_a_host_atom_Å": 0.23, "the_cell's_moment_μB": 0, "highest_filled_orbital": {"eV": -0.08, "percent_on_the_guest": 3}, "lowest_empty_orbital": {"eV": 1.98, "percent_on_the_guest": 0}}}}, "DD-RSH-CAM": {"moments_and_shares": "Hirshfeld's and Voronoi's, in our DFT code", "nearest_atoms_of_the_replaced_atom_Å": {"As": [2.63, 2.63, 2.64, 2.64]}, "by_charge": {"0": {"nearest_atoms_Å": {"As": [2.77, 2.77, 2.81, 2.83]}, "guest_off_its_site_Å": 0.62, "largest_move_of_a_host_atom_Å": 0.44, "the_cell's_moment_μB": 1, "moment_on_the_guest_μB": 0.07, "highest_filled_orbital": {"eV": -0.11, "percent_on_the_guest": 2}, "lowest_empty_orbital": {"eV": 0.45, "percent_on_the_guest": 7}}, "-1": {"no_atom_moved_in_this_functional": true, "nearest_atoms_Å": {"As": [2.74, 2.74, 2.77, 2.79]}, "largest_move_of_a_host_atom_Å": 0.23, "the_cell's_moment_μB": 0, "highest_filled_orbital": {"eV": -0.06, "percent_on_the_guest": 4}, "lowest_empty_orbital": {"eV": 2.06, "percent_on_the_guest": 0}}}}}, "structure": {"host": {"relaxed_in": "r²SCAN+rVV10", "relaxed_by": "our DFT code", "cell": {"a": 6.082}, "sites": [["In", "4a", 0, 0, 0], ["As", "4c", 0.25, 0.25, 0.25]], "starting_structure": "a measured one from the Crystallography Open Database"}, "defect_in_r²SCAN+rVV10": {"supercell_vectors_Å": [[9.123, 0.0, -9.123], [0.0, 9.123, -9.123], [9.123, 9.123, 0.0]], "the_16_nearest_atoms_from_the_guest_by_charge_Å": {"0": [["As", -1.78, -1.07, 1.84], ["As", 1.85, -1.07, -1.77], ["As", -1.39, 2.05, -1.38], ["As", 1.43, 2.02, 1.42], ["In", -3.12, -2.44, 0.07], ["In", 0.08, -2.44, -3.12], ["In", 0.0, -2.43, 3.19], ["In", 3.19, -2.44, 0.0], ["In", -2.97, 0.71, -2.97], ["In", 3.03, 0.71, 3.02], ["As", -1.46, -3.83, -1.46], ["As", 1.53, -3.84, 1.53], ["In", 3.15, 0.76, -3.08], ["In", -3.08, 0.76, 3.14], ["In", 0.01, 3.62, -2.93], ["In", -2.93, 3.62, 0.01]], "-1": [["As", 1.71, -1.44, -1.59], ["As", -1.6, -1.43, 1.71], ["As", -1.49, 1.8, -1.49], ["As", 1.54, 1.74, 1.54], ["In", 0.09, -2.85, -3.03], ["In", -3.03, -2.86, 0.09], ["In", -2.98, 0.29, -2.98], ["In", 0.03, -2.85, 3.13], ["In", 3.14, -2.85, 0.03], ["In", 3.12, 0.2, -3.01], ["In", -3.01, 0.2, 3.12], ["In", 3.06, 0.28, 3.06], ["In", -2.97, 3.27, 0.04], ["In", 0.04, 3.27, -2.97], ["In", 0.07, 3.24, 3.06], ["In", 3.06, 3.24, 0.07]]}}}, "notes": {"on all the methods": ["Charges from +1 to −1 were calculated, in a supercell of 54 atoms whose images lie 12.9 Å apart. There, at one mean-value k-point, away from Γ, VASP relaxed 19 defect structures with PBEsol, and then, with r²SCAN+rVV10, the best at each charge that the defect held. A relaxation stops, often at its first step in the second functional, once it is predicted to gain under 4 meV more in the first or 8 meV in the second (16 after its first step), and that gain is counted. One that runs out of steps may have up to 50 meV left. The size correction (after Kumagai and Oba) uses a static permittivity of 14.7, from our DFT code's perturbation theory with HSE06. Of the structures in PBEsol, 8 began from random distortions, at charges of 0 and −1. Where PBEsol left other forms near the best there, the lowest few were relaxed in r²SCAN+rVV10 too. Last, one in PBEsol began from the best structure of a nearby charge. That stage found no clearly lower state that is counted. Since the first supercell's size can decide between close structures, one more of them, at a charge of −1, was relaxed in r²SCAN+rVV10 in a larger one too. No clearly lower state came of that.", "Only the nearest neighbours are listed, so longer bonds may be left out.", "Every value leaves out spin–orbit coupling, which in r²SCAN+rVV10 narrows the host's gap by 0.11 eV (80%).", "The host was relaxed with its symmetry kept. On a coarser k-mesh that both codes took, VASP's gap with the supercell's PAW files differs from our DFT code's in HSE06 by −0.006 eV (−1.5%), and in DD-RSH-CAM by −0.042 eV (−7.8%). The conduction-band bottom is set by our DFT code's gap, so depths below it from VASP's cells would change by as much against VASP's own.", "DD-RSH-CAM's share of exact exchange comes from the electronic permittivity in HSE06, since r²SCAN nearly closes the gap, and wasn't made self-consistent. Fitted to the screening in the random-phase approximation on r²SCAN's bands, its inverse range is 1.17 Å⁻¹.", "Spin–orbit coupling closes the host's gap in r²SCAN, or nearly does, and may invert its bands, so that gap's change may understate how far the edges move.", "The search can still miss a lower structure. In 91 settled defects of a random sample, twelve further random starting structures at each charge that they held lowered the least energy at some Fermi level by over 0.1 eV in 11, in r²SCAN's first supercell. The median of those falls was 0.4 eV (17% of the gap), and the largest 1.9 eV. Counting unstable charges too, 27 of 424 states fell by over 0.1 eV. This record's values include no such further random structures.", "To scale any error here, 0.1 eV is 23% of this crystal's gap in HSE06. The tests and other runs of ours that the methods' notes cite mostly used earlier builds of the programs."], "on r²SCAN+rVV10": ["Aligned by the mean electrostatic potential, HSE06's valence-band top lies 0.16 eV below r²SCAN+rVV10's, and its conduction-band bottom 0.14 eV above r²SCAN+rVV10's, whose gap is 0.13 eV with the supercell's settings. Unless it is said below, a deep level stays put while those edges move, so its depth changes by that edge's shift.", "With r²SCAN+rVV10, VASP also relaxed the states that are stable or nearly so in a larger supercell, of 128 atoms whose images lie 17.2 Å apart, and corrected them likewise. That changed their energies by −0.01 eV at 0, +0.13 eV at 0 with the hole trapped and −0.05 eV at −1. In that cell they and the perfect crystal were last relaxed with four k-points in place of one, which by itself changed their energies by up to 0.01 eV, except that a state with a trapped or a widely spread carrier kept one, and takes that change from a state without it. The results include those changes, while the structures are the first cell's. Any other charge takes the change of the nearest one that was repeated without a trapped carrier. Counting from the valence-band top, the first cell alone gave (0/−1) at 0.29 eV. A still larger cell might move (0/−1) by up to as much again, either way.", "At a charge of 0 the hole has a wide orbital made of the band's own states, so that hole's energy is counted from the valence-band top, and moves with it from r²SCAN to HSE06.", "At a charge of −1, it has 4 As at 2.74 to 2.79 Å, where In had 4 As at 2.63 Å. At a charge of 0, with one unpaired electron and 50% of the atoms' spin on three As, it has 4 As at 2.78 to 2.85 Å, where In had 4 As at 2.63 Å, and lies 0.6 Å off the site.", "These further numbers aren't settled. At a charge of 0 the search for a trapped hole found one that is bound by 0.26 eV, but only 21% of it lies on its leading atom.", "The level (0/−1) is probably shallow, since nearly all of its depth is the correction for the cell's size.", "The chemical potentials rest on energies at 0 K in r²SCAN+rVV10, by our DFT code, of the elements, the host and any competing phases, each relaxed within its symmetry and searched for lower magnetic states in small cells. Those phases were picked from lists of known and predicted crystals by earlier calculations and learned potentials' estimates, so one may have been missed. Unmeasured cells that seem to be only the host with a little of the guest weren't counted."], "on HSE06": ["Our DFT code then relaxed the perfect cell and three of the defect's structures in HSE06, on the same lattice but without dispersion forces. The perfect cell's atoms hardly moved. The valence-band top is the perfect cell's highest level, moved by HSE06's step from its k-point to the true top, and the gap of 0.4 eV is HSE06's by our DFT code.", "A carrier is widely spread in the hybrid. In so small a cell such a hole's exchange with itself and the size correction tend to make its level too deep, and it may really be shallow.", "At each structure's end our DFT code searched for a lower electronic state, with the net spin free. The atoms were held in that search, so it can miss a state that is lower only once they have moved. For the states that count it found none more than 0.03 eV lower.", "With r²SCAN+rVV10, VASP also relaxed the states that are stable or nearly so in a larger supercell, of 128 atoms whose images lie 17.2 Å apart, and corrected them likewise. That changed their energies by −0.01 eV at 0 and −0.05 eV at −1. In that cell they and the perfect crystal were last relaxed with four k-points in place of one, which by itself changed their energies by up to 0.01 eV, except that a state with a trapped or a widely spread carrier kept one, and takes that change from a state without it. HSE06 wasn't run in that cell, and its energies at those charges are given the same changes. A still larger cell might move a level by up to as much again, either way. Any other charge takes the change of the nearest one that was repeated without a trapped carrier. Where its own hole is spread and not trapped, that state takes the change of the one without it.", "As the Fermi level rises through the gap, the defect's charge goes from 0 to −1. (0/−1) lies 0.12 eV above the valence-band top and 0.30 eV below the conduction-band bottom. No positive state was found to be stable in the gap.", "Counting from the valence-band top, the study from r²SCAN+rVV10's energies, in the same gap, has (0/−1) at 0.05 eV.", "At a charge of −1, it has 4 As at 2.74 to 2.79 Å, where In had 4 As at 2.63 Å. At a charge of 0, with one unpaired electron and 55% of the atoms' spin on three As, it has 4 As at 2.78 to 2.84 Å, where In had 4 As at 2.63 Å, and lies 0.6 Å off the site.", "The defect's own relaxation in HSE06 gained 0.01 eV at 0 and 0.00 eV at −1. At a charge of 0 a carrier has a wide orbital, which in so small a cell gains up to 0.09 eV too much by exchange with itself, so it may be bound that much less."], "on DD-RSH-CAM": ["Our DFT code then relaxed the perfect cell and three of the defect's structures in DD-RSH-CAM, on the same lattice but without dispersion forces. The perfect cell's atoms hardly moved. The valence-band top is the perfect cell's highest level, moved by DD-RSH-CAM's step from its k-point to the true top, and the gap of 0.5 eV is DD-RSH-CAM's by our DFT code. DD-RSH-CAM's share of exact exchange falls from 100% at short range to 8% at long range, which is the inverse of the crystal's electronic permittivity, and is half way between at 0.4 Å.", "A carrier is widely spread in the hybrid. In so small a cell such a hole's exchange with itself and the size correction tend to make its level too deep, and it may really be shallow.", "At each structure's end our DFT code searched for a lower electronic state, with the net spin free. The atoms were held in that search, so it can miss a state that is lower only once they have moved. For the states that count it found none more than 0.03 eV lower.", "With r²SCAN+rVV10, VASP also relaxed the states that are stable or nearly so in a larger supercell, of 128 atoms whose images lie 17.2 Å apart, and corrected them likewise. That changed their energies by −0.01 eV at 0 and −0.05 eV at −1. In that cell they and the perfect crystal were last relaxed with four k-points in place of one, which by itself changed their energies by up to 0.01 eV, except that a state with a trapped or a widely spread carrier kept one, and takes that change from a state without it. DD-RSH-CAM wasn't run in that cell, and its energies at those charges are given the same changes. A still larger cell might move a level by up to as much again, either way. Any other charge takes the change of the nearest one that was repeated without a trapped carrier. Where its own hole is spread and not trapped, that state takes the change of the one without it.", "As the Fermi level rises through the gap, the defect's charge goes from 0 to −1. (0/−1) lies 0.21 eV above the valence-band top and 0.32 eV below the conduction-band bottom. No positive state was found to be stable in the gap.", "Counting from the valence-band top, the study from r²SCAN+rVV10's energies, in HSE06's gap of 0.4 eV, has (0/−1) at 0.05 eV. That puts (0/−1) 0.38 eV below HSE06's conduction-band bottom.", "At a charge of −1, it has 4 As at 2.74 to 2.79 Å, where In had 4 As at 2.63 Å. At a charge of 0, with one unpaired electron and 54% of the atoms' spin on three As, it has 4 As at 2.77 to 2.83 Å, where In had 4 As at 2.63 Å, and lies 0.6 Å off the site.", "The defect's own relaxation in DD-RSH-CAM gained 0.01 eV at 0 and 0.00 eV at −1. At a charge of 0 a carrier has a wide orbital, which in so small a cell gains up to 0.14 eV too much by exchange with itself, so it may be bound that much less.", "The following capture's numbers are only for information, and aren't settled, since a carrier has a wide orbital, which so small a cell confines. At a charge of 0 the defect can capture an electron from the conduction-band bottom, which frees 0.32 eV. The atoms then move, by 6.2 amu^½ Å in mass-weighted distance, and give 0.22 eV to phonons, so the emission peaks at 0.10 eV. By the forces that set off that motion, the phonons' mean energy is 13 meV, and so the Huang–Rhys factor is 17. That makes the band 0.13 eV wide at half its height in the cold, and 0.25 eV at 300 K. The two states' parabolas cross 0.01 eV up, which is the classical barrier to capture without light. Any error in DD-RSH-CAM's gap passes into these energies."]}, "run_times": ["HSE06 single point, with a search for lower states, in our DFT code (54 atoms): 255 s on 8 vCPUs (AMD EPYC).", "HSE06 relaxation, with a search for lower states, in our DFT code (54 atoms): 146 s on 8 vCPUs (AMD EPYC).", "HSE06 band edges of the host in our DFT code (2 atoms): 5 s on 16 vCPUs (AMD EPYC).", "HSE06 relaxation, with a search for lower states, in our DFT code, 3 runs (54 atoms): 15 to 31 s each on one H200.", "DD-RSH-CAM single point, with a search for lower states, in our DFT code (54 atoms): 230 s on 8 vCPUs (AMD EPYC).", "DD-RSH-CAM relaxation, with a search for lower states, in our DFT code (54 atoms): 110 s on 8 vCPUs (AMD EPYC).", "DD-RSH-CAM band edges of the host in our DFT code (2 atoms): 8 s on 16 vCPUs (AMD EPYC).", "DD-RSH-CAM relaxation, with a search for lower states, in our DFT code, 3 runs (54 atoms): 16 to 27 s each on one H200.", "DD-RSH-CAM single point, with a search for lower states, in our DFT code (54 atoms): 10 s on one H200.", "HSE06 single point of a reference in our DFT code, 2 runs (1 atoms): 12 to 15 s each on 8 vCPUs (AMD EPYC).", "r²SCAN+rVV10 single point, with a search for lower states, in our DFT code, 3 runs (54 atoms): 42 to 89 s each on 8 vCPUs (AMD EPYC).", "r²SCAN+rVV10 single point of a reference in our DFT code, 2 runs (1 atoms): 3 s each on 8 vCPUs (AMD EPYC)."]}